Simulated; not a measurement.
{"formula": "AgGa0.1In0.9O2", "space_group": "R-3m", "property": "random alloy", "of": {"alloy": "AgGa1-xInxO2", "x": 0.9}, "method": {"name": "r²SCAN on a special quasirandom cell of 120 atoms, at 0 K and without the entropy of mixing; the gap is HSE06's without spin–orbit coupling, self-consistent on one k-point, plus what a dense mesh adds in the end members, and with degenerate band edges averaged", "program": "The DFT code, and icet 4.0 for the arrangement", "known_error": "In our tests on 80 compounds of Cu or Ag, HSE06 missed the measured gap by 0.35 eV on average, and was usually too narrow."}, "notes": ["In our tests two codes' mixing energies differed by up to 1.3 meV per atom, which here would be 0.06 eV in the interaction parameter.", "The cell holds only 3 Ga atoms, so it is a rough stand-in for a random alloy, above all for the bowing.", "The distances are means over each shared site's 6 nearest atoms.", "Our list of phases has no other structure of this formula, so none was compared.", "Coordinates of k are in the reciprocal axes of the conventional cell."], "values": {"band_gap_eV": 1.63, "band_gap_with_spin_orbit_eV": 1.62, "gap_type": "indirect", "valence_top_at": "near k = (0.16, 0.42, 1)", "conduction_bottom_at": "Γ", "least_direct_gap_at_the_points_calculated_eV": 2.58, "bowing_at_this_x_eV": 0.29, "end_members_gaps_in_this_structure_eV": {"AgGaO2": 2.02, "AgInO2": 1.62}, "mixing_energy_meV_per_atom": 7.1, "interaction_parameter_eV_per_shared_site": 0.315, "formation_energy_eV_per_atom": -1.254, "density_g_per_cm3": 7.19, "volume_Å3_per_atom": 14.45, "volume_above_vegards_law_percent": -0.1, "mean_nearest_neighbour_distances_Å": {"Ga–O": 2.02, "In–O": 2.18}}, "structure": {"cell": {"a": 3.253, "c": 18.916}, "sites": [["Ag", "3a", 0, 0, 0], [{"Ga": 0.1, "In": 0.9}, "3b", 0, 0, 0.5], ["O", "6c", 0, 0, 0.1102]], "relaxed_in": "r²SCAN", "starting_structure": "one between the relaxed AgGaO2 and AgInO2, both begun in the structure of AgGaO2, which is a calculated one from the Open Quantum Materials Database"}, "ground_state": {"method": "r²SCAN", "program": "dft", "energy_above_hull_meV_per_atom": 7}, "notes_on_the_results": {"notes": ["The structure is the supercell's average, in AgGaO2's symmetry, and the atoms lie up to 0.20 Å from its sites. A learned potential took the relaxation's first steps, and DFT finished it.", "The formation energy is relative to fcc Ag, α-Ga, tetragonal In and O₂ molecules."]}, "run_times": {"this_property": ["r²SCAN single point, 12 runs: from 2 s (4 atoms, 256 k-points, light settings) to 6 s (4 atoms, 240 k-points) on 4 vCPUs, summing to 53 s.", "r²SCAN relaxation, 2 runs (4 atoms): 5 s (256 k-points, 6 steps) and 7 s (432 k-points, 5 steps) on 4 vCPUs.", "r²SCAN relaxation (120 atoms, 2×2×2 k-mesh, 4 steps): 1.8 min on 16 vCPUs (AMD EPYC).", "r²SCAN single point with band energies, 6 runs (4 atoms): from 4 s (30 k-points, bands at 4 k-points) to 9 s (400 k-points, bands at 214 k-points) on 4 vCPUs (AMD EPYC), summing to 35 s.", "r²SCAN single point with band energies (120 atoms, 1 k-point, bands at 16 k-points): 92 s on 16 vCPUs (AMD EPYC).", "The learned potential PET-MAD, first guess at the structure, which DFT may not use (4 atoms): 13 s on 4 vCPUs (AMD EPYC).", "The learned potential PET-MAD, relaxations of the shaken end members, with the choice of their supercell (120 atoms): 59 s on 4 vCPUs (AMD EPYC).", "HSE06 single point with band energies, 4 runs (4 atoms, bands at 4 k-points): from 7 s (30 k-points) to 14 s (432 k-points) on 16 vCPUs (AMD EPYC), summing to 39 s.", "icet and the learned potential PET-MAD, search for a special quasirandom structure, and its relaxation to start DFT from (120 atoms): 44 s on 4 vCPUs (AMD EPYC).", "r²SCAN+SOC single point with band energies, 2 runs (4 atoms, 30 k-points, bands at 4 k-points): 6 s each on 4 vCPUs (AMD EPYC).", "HSE06 single point with unfolded bands (120 atoms, 1 k-point, bands at 4 k-points): 30 min on 32 vCPUs (AMD EPYC).", "Together these used 18 vCPU-hours.", "Its runs, timed or not, include those on its pure end members."]}}